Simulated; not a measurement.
{"formula": "K2EuSiSe5", "space_group": "P2_1/c", "property": "the gap and the moments in a hybrid functional", "method": {"name": "a hybrid functional, starting from the crystal as relaxed in r²SCAN+rVV10", "program": "our DFT code", "settings": {"hybrid": "r2SCAN0"}, "run_in": "r²SCAN0", "as_run": ["Our DFT code calculated the crystal as relaxed in r²SCAN+rVV10, with no atom moved and in its magnetic order, in r²SCAN0, which has 25% exact exchange at every range, with the rest of exchange and correlation from r²SCAN."], "in_general": "Bands and any moments are made self-consistent in the hybrid from the ground state's magnetic order, with atoms held and without spin–orbit coupling. The less a crystal screens, the more exact exchange it needs. In our tests against 125 nonmagnetic solids' measured gaps, HSE06 was mostly nearer where PBE0 gave under 5 eV, which averaged 0.5 too wide. PBE0 was nearer above. Beyond 6.5 eV both fell short. Our DFT code gives the levels and the moments, and our own scripts find the band edges among them.", "caveats": ["With divalent europium a hybrid's gap can depend on the code. In HSE06, on the same structures of 18 such crystals, VASP's gap was 6 to about 75% narrower than that of our DFT code, with a median of 13%. The difference was mostly about 0.2 eV, so it matters most in narrow gaps. Our DFT code is probably nearer to HSE06's own result, since its all-electron and PAW gaps agreed within 3% in three such crystals, though no independent code has confirmed that."]}, "notes": ["Our DFT code calculated the crystal as relaxed in r²SCAN+rVV10, with no atom moved and in its magnetic order, in r²SCAN0, which has 25% exact exchange at every range, with the rest of exchange and correlation from r²SCAN."], "structure": {"cell": {"a": 11.621, "b": 9.776, "c": 8.822, "beta": 91.28}, "sites": [["K", "4e", 0.0535, 0.1985, 0.0364], ["K", "4e", 0.196, 0.5555, 0.8681], ["Eu", "4e", 0.4855, 0.2308, 0.1004], ["Si", "4e", 0.2525, 0.02, 0.792], ["Se", "4e", 0.0739, 0.5141, 0.1941], ["Se", "4e", 0.2466, 0.6293, 0.496], ["Se", "4e", 0.2868, 0.2406, 0.8531], ["Se", "4e", 0.3997, 0.5393, 0.1376], ["Se", "4e", 0.4151, 0.5629, 0.6652]], "relaxed_in": "r²SCAN+rVV10", "starting_structure": "a measured one from the Crystallography Open Database"}, "values": {"band_gap_by_r²SCAN0_in_eV": 2.9}, "notes_on_the_results": {"notes": ["Band gap (r²SCAN0): 2.90 eV, indirect, from a point near k = (0, 0.36, 0) to a point near k = (0.3, 0, 0.25). Both edges belong to the majority spin. The least direct gap within one spin is 2.92 eV, at a point near k = (0.3, 0, 0.25). r²SCAN+rVV10's own gap is 0.43 eV, and direct. Here k is in the reciprocal axes of the conventional cell. With divalent europium this gap depends on the code: VASP's is usually narrower than our DFT code's.", "Moments in r²SCAN0: Eu 6.93 (6.83 before) μB, with a net moment of 7.00 μB per formula unit."]}, "run_times": {"this_calculation": ["Our DFT code, r²SCAN0 single point (36 atoms, 4 k-points, spin-polarised): 83 s on 32 vCPUs (AMD EPYC).", "Our DFT code, r²SCAN0 single point with band energies (36 atoms, 4 k-points, bands at 7 k-points, spin-polarised): 3.0 min on 32 vCPUs (AMD EPYC).", "Together these used 2.4 vCPU-hours."]}}